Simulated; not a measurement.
{"formula": "ZrVSi", "space_group": "I4/mmm", "property": "optical response and colour of a metal", "method": {"name": "r²SCAN", "program": "dft", "known_error": "In our tests on 21 metals, its reflectance near 633 nm missed the measured one by 4 percentage points in the median, but by 19 to 28 in copper, TiN and AuAl₂, and in an earlier test by 38 in VN."}, "notes": ["The spectrum is that of independent particles, without local fields or spin–orbit coupling. The free electrons' damping isn't calculated, but taken as 0.1 eV. The transitions between bands are smeared by 0.1 eV, and their lifetimes, which would smooth peaks and dips, are left out.", "A reflectance is a flat surface's at normal incidence, and the colour is that of its mirror reflection in daylight. They and ε are means over polarisations. The film is free-standing and has that mean ε, and the sunlight is AM1.5G. The sphere is far smaller than the wavelength, and a value for a range is a mean over photon energy.", "These are the figures of the magnetic order that is given, and can change much with that order. The plasma energy and colour can be far off if the moments are false.", "The lowest plasmon is taken as the first energy at which ε₁ rises through zero with an ε₂ under 2, or under 5 if that zero is sharp. The strongest peak of energy loss can lie far higher. Over 8 eV ε₁ often grazes zero, so the plasmon can be many eV wide, and another zero could have counted. Its energy hasn't been tested against measurement."], "caution": "The crystal's structure or ground state is in some doubt; see the notes after the results.", "values": {"unscreened_plasma_energy_of_free_electrons_eV": 3.39, "least_unscreened_plasma_energy_over_polarisations_eV": 2.62, "polarisation_of_plasmon_and_onset": "across c", "lowest_plasmon_eV": 18.01, "interband_onset_eV": null, "reflectance_percent": {"450 nm": 52, "550 nm": 54, "633 nm": 55, "650 nm": 55}, "permittivity_at_633_nm": {"ε1": 1.2, "ε2": 23}, "interband_ε2": {"0.5 eV": 45, "0.75 eV": 34, "1 eV": 32, "1.25 eV": 30, "1.5 eV": 29, "2 eV": 22, "3 eV": 13, "5 eV": 9.0}, "colour_CIELAB": {"L*": 78, "a*": 1, "b*": 3, "C*": 3}, "sunlight_absorbed_by_an_opaque_piece_percent": 44, "daylight_through_a_10_nm_film_percent": 22, "width_of_hyperbolic_range_eV": 0.0, "absorption_of_a_small_sphere_in_water_um2_per_um3": {"400 to 700 nm": 15, "700 to 1350 nm": 4.4}, "mean_interband_ε2_from_800_to_2500_nm": 32}, "structure": {"cell": {"a": 3.704, "c": 14.391}, "sites": [["Zr", "4e", 0, 0, 0.1765], ["V", "4c", 0, 0.5, 0], ["Si", "4e", 0, 0, 0.3739]], "relaxed_in": "r²SCAN", "starting_structure": "a calculated one from the Alexandria database"}, "ground_state": {"method": "r²SCAN", "program": "dft", "energy_above_hull_meV_per_atom": 13, "magnetic_order": "antiferromagnetic"}, "notes_on_the_results": {"notes": ["The free electrons' plasma energy is 3.39 eV (3.7 across c and 2.6 along c). The plasmon is given for light polarised across c, where the crystal conducts best. That polarisation's ε₁ first rises through zero at 0.73 eV, but with an ε₂ of 36 that is too damped to count as a plasmon. The lowest zero that is sharp, or has little loss, is the plasmon at 18.01 eV.", "Up to 8 eV, the mean ε₂ of the transitions between bands has a local peak of 10 at 7.7 eV. For light polarised across c, the ε₂ of the transitions between bands is already over 1 at 0.3 eV, the lowest energy that is looked at, so no onset is given. A clear window, in which it stays under 1 just above the plasmon, is looked for only where the plasmon lies under 5 eV.", "At 633 nm, by axis, ε is 2.9 + 22i across c and −2.3 + 23i along c. Depending on the polarisation, it reflects 53% across c and 58% along c, a contrast of 5 points.", "The absorption of a small sphere of it in water has no strong, clear peak between 0.5 and 5 eV, but rises to 54 μm² per μm³ by 5 eV. The sphere's plasmon needs ε₁ near −3.5 and a small ε₂.", "From 5.14 eV to 6.28 eV, ε₁ is negative for one polarisation and positive for another, and that is the widest of several such stretches. But to count as hyperbolic it has to be larger in size than ε₂ in both, and no such range is 0.05 eV wide. Within that stretch it comes nearest at 5.55 eV, where ε is −1.4 + 7.8i across c and 1.2 + 6.6i along c.", "The remaining notes are on the crystal's structure and ground state.", "The crystal lies 13 meV per atom above another structure of this formula, a measured one (COD 9008332) in space group P4/nmm.", "Only some starts reach its moments, and DFT often gives such a metal moments that the real one lacks, so this one's may not be real."]}, "run_times": {"this_property": ["r²SCAN single point with independent-particle optics (12 atoms, 512 k-points, 128-point k-mesh for the optics, 160 bands, k·p interpolation between the k-points, spin-polarised): 59 s on 16 vCPUs (AMD EPYC)."]}}